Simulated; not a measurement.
{"formula": "KLuW2O8", "space_group": "C2/c", "property": "relaxed structure and ground state", "method": {"name": "LAK", "program": "VASP 6.6.1", "in_general": "The crystal is relaxed with density functional theory in VASP, a plane-wave PAW code, using LAK, a meta-GGA functional, with spin. DFT starts from a learned potential's guess (PET-MAD or PET-OMat) where that lies near the starting structure, and from the starting structure too where the guess goes far. A few collinear magnetic orders are tried wherever a moment survives, and the relaxation keeps the starting symmetry unless such an order lowers it. All this is at 0 K, for perfectly ordered crystals, without zero-point energy, spin–orbit coupling, a Hubbard U or long-range dispersion forces. VASP gives the energies, forces and stresses, and our own optimiser moves the atoms and the cell, with the stress corrected for the finite cutoff."}, "structure": {"cell": {"a": 10.72, "b": 10.266, "c": 7.601, "beta": 131.16}, "sites": [["K", "4e", 0, 0.2008, 0.25], ["Lu", "4e", 0, 0.7735, 0.25], ["W", "8f", 0.1979, 0.4973, 0.2386], ["O", "8f", 0.0229, 0.3911, 0.9668], ["O", "8f", 0.1255, 0.0839, 0.6882], ["O", "8f", 0.1926, 0.4203, 0.4435], ["O", "8f", 0.2218, 0.1562, 0.1203]], "relaxed_in": "LAK", "starting_structure": "a measured one from the Crystallography Open Database", "before_relaxation": {"space_group": "C2/c", "cell": {"a": 10.591, "b": 10.245, "c": 7.5, "beta": 130.73}, "sites": [["K", "4e", 0, 0.201, 0.25], ["Lu", "4e", 0, 0.7718, 0.25], ["W", "8f", 0.1971, 0.4999, 0.2356], ["O", "8f", 0.0233, 0.3894, 0.9686], ["O", "8f", 0.1266, 0.083, 0.6891], ["O", "8f", 0.1901, 0.4232, 0.4421], ["O", "8f", 0.2212, 0.1588, 0.1218]]}}, "values": {"volume_Å3_per_atom": 13.12, "density_g_per_cm3": 7.49, "formation_energy_eV_per_atom": -2.832, "band_gap_eV": 4.28, "least_direct_gap_eV": 4.28, "magnetic_order": "none"}, "measured": ["Measured at an unlisted temperature: a = 10.591 Å, b = 10.245 Å, c = 7.500 Å and β = 130.73° (Wang et al., Crystal Growth & Design, 2005; COD 4505086). The relaxed volume is 2.1% larger. In the measured cell, the relaxed fractional coordinates put every atom within 0.04 Å of its measured place."], "notes_on_the_results": {"notes": ["Relaxed KLuW₂O₈: space group C2/c, 24 atoms in the primitive cell, 13.12 Å³ per atom, 7.49 g/cm³", "Neighbours: K has 12 O at 2.74 to 3.38 Å [2 more O at 3.89 Å]. Lu has 8 O (6 at 2.24 to 2.30 and 2 at 2.73 Å). W has 6 O at 1.78 to 2.36 Å [WO₆ octahedron, uneven bonds, angles 72 to 104°]. O1 has 2 W at 1.97 and 2.12 Å, 1 Lu at 2.26 Å and 1 K at 3.03 Å. O2 has 1 W at 1.79 Å, 1 Lu at 2.24 Å and 2 K at 2.91 and 3.38 Å. O3 has 2 W at 1.78 and 2.36 Å (133° apart) and 2 K at 2.74 and 2.78 Å. O4 has 1 W at 1.83 Å, 2 Lu at 2.30 and 2.73 Å and 1 K at 3.15 Å. The shortest W–W distance is 3.30 Å, Lu–W 3.58 Å, K–W 3.63 Å and K–Lu 3.81 Å.", "Formation energy: −2.832 eV per atom, from bcc K (space group Im-3m), hcp Lu (space group P6_3/mmc, ferromagnetic in LAK, unlike the real metal), bcc W (space group Im-3m) and O₂ molecules.", "Magnetism: no moments survive from a start with parallel spins.", "Band gap (LAK): 4.28 eV, direct, at a point near k = (0, 0.44, 0). The valence bands are as high at the zone-boundary point k = (0, 1, 0), to within 0.01 eV. Here k is in the reciprocal axes of the conventional cell."]}, "run_times": {"this_calculation": ["VASP, LAK single point (24 atoms, 16 k-points, spin-polarised, light settings): 41 min on 4 vCPUs (AMD EPYC).", "VASP, LAK single point (24 atoms, 4×4×4 k-mesh): 12 min on 16 vCPUs (Intel Xeon).", "The learned potential PET-OMat, finite-difference Hessian to precondition DFT's relaxation (24 atoms): 13 s on 4 vCPUs (AMD EPYC).", "VASP, LAK relaxation (24 atoms, 16 k-points, 6 steps): 21 min on 16 vCPUs (Intel Xeon).", "VASP, LAK single point with band energies (24 atoms, 3×3×3 k-mesh, bands at 106 k-points): 38 min on 16 vCPUs (Intel Xeon).", "Together these used 22 vCPU-hours."]}}